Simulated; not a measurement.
{"formula": "HfPdSn", "space_group": "F-43m", "property": "electronic permittivity and Born charges", "method": {"name": "HSE06 perturbation theory, with the ions held, on the structure from r²SCAN", "program": "dft", "known_error": "In our tests of HSE06 on 19 crystals without moments, the electronic permittivity was typically 2% from the measured one, and at worst 35% too low."}, "notes": ["The indices and the reflectance, at normal incidence, hold well below the gap and above the vibrations, and the polarisability is by Clausius and Mossotti's relation.", "The structure's stability wasn't tested in HSE06.", "The values leave out spin–orbit coupling.", "The remaining notes are on the crystal's structure and ground state.", "In an intermetallic compound, boride, carbide or silicide of a transition metal, the gap in r²SCAN can be too wide as well as too narrow."], "caution": "Some of these results are doubtful; see the notes after them.", "structure": {"cell": {"a": 6.323}, "sites": [["Hf", "4a", 0, 0, 0], ["Pd", "4c", 0.25, 0.25, 0.25], ["Sn", "4b", 0.5, 0.5, 0.5]], "relaxed_in": "r²SCAN", "starting_structure": "a measured one from the Crystallography Open Database"}, "values": {"electronic_permittivity": 16.5, "refractive_index": 4.06, "principal_refractive_indices": [4.061, 4.061, 4.061], "birefringence": 0.0, "reflectance_below_the_gap": 0.366, "electronic_polarisability_Å3_per_formula_unit": 12.6, "electronic_permittivity_tensor": [[16.5, 0, 0], [0, 16.5, 0], [0, 0, 16.5]], "born_charges_e": [{"site": "Hf", "mean": 2.88}, {"site": "Pd", "mean": -3.53}, {"site": "Sn", "mean": 0.65}]}, "ground_state": {"method": "r²SCAN", "program": "dft", "energy_above_hull_meV_per_atom": 0, "magnetic_order": "none"}, "notes_on_the_results": {"notes": ["Where the gap without exact exchange is narrow or closed, as it is here, HSE06's electronic permittivity can be far off."]}, "run_times": {"this_property": ["HSE06 single point (3 atoms, 4×4×4 k-mesh): 10 s on 16 vCPUs (AMD EPYC).", "HSE06 DFPT permittivity and Born charges with their ground state (3 atoms, 4×4×4 k-mesh, 6×6×6 k-mesh for the field's response in a reduced basis, 3×3×3 k-mesh for the exact exchange in that response): 80 s on 16 vCPUs (AMD EPYC).", "Together these used 24 vCPU-minutes."]}}